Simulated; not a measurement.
{"molecule": "WF5Cl", "what": "How chloropentafluorotungsten ionises, takes up an electron and breaks into ions, in the gas", "formula": "ClF5W", "about": "Each species is calculated as one molecule in vacuum, in its lowest form found. Molecules are chosen to fill series, and some have never been made.", "series": ["The ions of MF5Cl, in the gas", "The ions of WF5X, in the gas", "The ions of WFₙCl, in the gas", "The ions of WF₆₋ₙClₙ, in the gas", "Ions by the loss of F from MF5Cl, in the gas", "Ions by the loss of F from WF5X, in the gas", "Ions by the loss of F from WFₙCl, in the gas", "Ions by the loss of F from WF₆₋ₙClₙ, in the gas", "Ions by the loss of Cl from MF5Cl, in the gas", "Ions by the loss of X from WF5X, in the gas", "Ions by the loss of Cl from WFₙCl, in the gas", "Ions by the loss of Cl from WF₆₋ₙClₙ, in the gas"], "method": {"program": "PySCF 2.15.1, with density fitting. Our own code converges most of its orbitals, by direct minimisation, moves the atoms, and does some of its sums in a faster order.", "structures": "Relaxed in ωB97X-D3(BJ) and def2-TZVP (def2-SVP on C and H past 12 atoms), with core potentials beyond Kr, and with diffuse s and p functions for an anion. Differences of its forces gave the harmonic vibrations. Hirshfeld's charges and spins rest on spherical, spin-restricted Hartree–Fock atoms in their ground configurations, with fractional fillings.", "search": "A neutral's shapes, conformers and spins were searched with the learned potential OrbMol-v2, and then with DFT. Each ion was relaxed in its likely spins, first in def2-SVP, from the neutral's structure, from forms that the potential proposed and, with up to 8 atoms, from stretched and bent ones. It's the lowest form that any start reached, even if its bonds changed. Other isomers weren't searched for, and may lie lower.", "energies": "Differences of single points on those structures, with all electrons and scalar relativity (X2C), in x2c-TZVPPall with diffuse s, p and d functions (on H, x2c-TZVPall with a diffuse s). Each electronic state is the lowest found in ωB97X-D3(BJ), and the other methods start from it. Open shells are unrestricted, and so is a singlet where that was found to lower it. The main method is ωB97M-V, whose VV10 term is added after convergence, and B2GP-PLYP is a double hybrid. Each species has the spin that is lowest in ωB97M-V, unless all three other functionals put another lower. PBE0, and r²SCAN more so, tend to spread a hole or an extra electron too widely, which makes such ions too stable. An anion counts only if it holds its electron, in ωB97M-V and at its own structure, since the energy of one that doesn't depends on the basis.", "CCSD(T)": "On BHandHLYP's determinant of the same state, in x2c-QZVPPall with diffuse s to f functions (on H, x2c-TZVPPall with diffuse s and p). The empty orbitals are cut to the natural ones with fillings over about 10⁻⁴, and MP2 adds the rest. The valence is correlated, with the outer core of groups 1 to 12 and the filled d shell of groups 13 and 14. It isn't extrapolated to a complete basis.", "shared_terms": "Every method's value includes the same spin–orbit shift, from two-component X2C with Boettger's screening, in a split-valence basis, with 30% exact and 70% non-collinear Slater exchange, whose spin part is scaled where a transition metal's spin would otherwise change. In tests that scaling itself lowered a state by up to 0.14 eV (2% of an ionisation energy), and which states had it isn't recorded. The shift can also miss much of a degenerate level's lowering, which matters most in small radicals of heavy metals. Adiabatic values and thresholds are for 0 K, with the same unscaled zero-point energies. Vertical ones have none. An affinity is positive where the anion lies below the neutral.", "neutrals_whose_search_was_refined_in_PBE0-D3(BJ)_in_dft": ["WF5Cl", "WF4Cl", "WF5"]}, "checks_against_measurements": ["On 24 measured vertical ionisation energies of transition metals' compounds (d⁰ and d¹⁰ halides and oxides, metallocenes and two carbonyls), ωB97M-V is off by a mean of 0.22 eV (2.3%), which passes the limit of 5% that was set beforehand, as do its trends. It had no case like this one, so this counts as unchecked.", "On 23 measured adiabatic ionisation energies of transition metals' compounds (small oxides, carbonyls, Cp compounds and three monofluorides), ωB97M-V is off by a mean of 0.22 eV (2.9%), which passes the limit of 5% that was set beforehand, as do its trends. It had no case like this one, so this counts as unchecked.", "On 36 measured adiabatic electron affinities of transition metals' compounds (mostly oxides and carbonyls, with only two halides), ωB97M-V is off by a mean of 0.20 eV (9.8%), which passes the limit of 12% that was set beforehand, as do its trends. It had no case like this one, so this counts as unchecked.", "On 14 measured vertical detachment energies (two thirds of them of metal halides' closed-shell anions), ωB97M-V is off by a mean of 0.13 eV (2.7%), but that is too few to judge. It gave no value for 1 more. Its mean signed error is -2.0%, and its largest is 0.22 eV. Its differences between related molecules are 17% off, and 5 of the 5 that are clearly not zero have the right sign. The other methods' mean errors are PBE0-D3(BJ) 11.1% on 14, r²SCAN-D4 15.0% on 14, B2GP-PLYP-D3(BJ) 5.4% on 14, CCSD(T) 1.2% on 14.", "On 16 measured thresholds of dissociative ionisation (of halomethanes, three hydrides and three carbonyls), ωB97M-V is off by a mean of 0.25 eV (2.1%), which passes the limit of 3% that was set beforehand, as do its trends. It had no case like this one, so this counts as unchecked.", "Vertical affinities and the other thresholds have no check of their own."], "check_of_the_search": "120 of these molecules, of up to 25 atoms, were drawn at random and calculated again from other starts, with twice the search. Of 63 main-group ones, 59 kept their ionisation energies and adiabatic affinity within 0.05 eV (about 0.5% of an ionisation energy), and in 1 a value changed by over 0.2 eV or only one search found the ion. Of 57 with a transition metal, 54 kept their ionisation energies and adiabatic affinity within 0.05 eV (about 0.5% of an ionisation energy), and in none a value changed by over 0.2 eV or only one search found the ion.", "check_in_a_second_code": "Psi4 1.11 repeated ωB97M-V's single points for 56 small molecules drawn at random, from its own first guess and with no search for the electronic state. Of 99 adiabatic ionisation energies and affinities, 88 agree within 0.02 eV (about 0.2% of an ionisation energy, or 1% of an affinity), and 9 differ by over 0.1 eV. In 8 of those Psi4's total energies are the higher, as they would be if it stopped in a higher state. The median difference is 0.3 meV. ", "doubts": ["Some of these results are doubtful; see the notes after them."], "ionisation": {"vertical_ionisation_energy": {"eV": {"ωB97M-V": 12.9, "PBE0-D3(BJ)": 12.83, "r²SCAN-D4": 12.67, "B2GP-PLYP-D3(BJ)": 12.85, "CCSD(T)": 12.92}, "agreement": "They agree on its sign, and span 0.25 eV (2% of ωB97M-V's).", "of_which_eV": {"spin–orbit": -0.04}}, "adiabatic_ionisation_energy": {"eV": {"ωB97M-V": 11.61, "PBE0-D3(BJ)": 11.61, "r²SCAN-D4": 11.62, "B2GP-PLYP-D3(BJ)": 11.6, "CCSD(T)": 11.64}, "agreement": "They agree on its sign, and span 0.04 eV (0% of ωB97M-V's).", "of_which_eV": {"zero-point": 0.0, "spin–orbit": -0.05}}, "the_ion's_relaxation_from_the_neutral's_structure_in_ωB97M-V_eV": -1.28, "the_orbital_that_is_emptied_in_ωB97M-V": {"percent_on": {"Cl 3p": 86, "F 2p": 10}, "rms_radius_Å": 1.4, "without_that_electron_it_is_a": "doublet"}}, "attachment": {"vertical_electron_affinity": {"eV": {"ωB97M-V": 3.17, "PBE0-D3(BJ)": 2.96, "r²SCAN-D4": 2.61, "B2GP-PLYP-D3(BJ)": 2.92, "CCSD(T)": 3.06}, "agreement": "They agree on its sign, and span 0.56 eV (18% of ωB97M-V's).", "of_which_eV": {"spin–orbit": 0.17}}, "adiabatic_electron_affinity": {"eV": {"ωB97M-V": 3.57, "PBE0-D3(BJ)": 3.31, "r²SCAN-D4": 3.02, "B2GP-PLYP-D3(BJ)": 3.34, "CCSD(T)": 3.5}, "agreement": "They agree on its sign, and span 0.55 eV (15% of ωB97M-V's).", "of_which_eV": {"zero-point": 0.07, "spin–orbit": 0.11}}, "anion's_vertical_detachment_energy": {"eV": {"ωB97M-V": 4.04, "PBE0-D3(BJ)": 3.77, "r²SCAN-D4": 3.37, "B2GP-PLYP-D3(BJ)": 3.71, "CCSD(T)": 3.87}, "agreement": "They agree on its sign, and span 0.67 eV (17% of ωB97M-V's).", "of_which_eV": {"spin–orbit": 0.14}}, "the_ion's_relaxation_from_the_neutral's_structure_in_ωB97M-V_eV": -0.39, "the_extra_electron's_orbital_in_the_relaxed_anion_in_ωB97M-V": {"percent_on": {"W 5d": 64, "F 2p": 21, "Cl 3p": 9, "beyond the free atoms' filled and partly filled shells": 6}, "rms_radius_Å": 1.5, "without_that_electron_it_is_a": "singlet"}}, "breaking": {"a_threshold_is": "The least energy that an electron has to bring, for two parts at rest in their lowest forms. An ion can appear later than that, since no barrier or rate of breaking is calculated, and attachment happens only at the molecule's resonances, which aren't calculated either. A negative threshold means that the step gives out energy. To break a bond into neutrals or an ion pair, an electron usually has to excite the molecule first, which can take several eV more than the energy given. Only the breaks that are listed were calculated, and another, such as one within a ligand or the loss of H2 or HX, may need less.", "breaks": [{"parts": [{"species": "WF4Cl", "name": "chlorotetrafluorotungsten", "spins": {"WF4Cl": "doublet", "WF4Cl⁺": "singlet", "WF4Cl⁻": "triplet"}, "in_ωB97M-V_eV": {"adiabatic ionisation energy": 9.0, "adiabatic electron affinity": 2.68}}, {"species": "F", "name": "fluorine atom", "spins": {"F": "doublet", "F⁺": "triplet", "F⁻": "singlet"}, "in_ωB97M-V_eV": {"adiabatic ionisation energy": 17.43, "adiabatic electron affinity": 3.34}}], "thresholds": [{"bond dissociation energy at 0 K": "WF5Cl → WF4Cl + F", "eV": {"ωB97M-V": 4.53, "PBE0-D3(BJ)": 4.59, "r²SCAN-D4": 5.05, "B2GP-PLYP-D3(BJ)": 4.7, "CCSD(T)": 4.63}, "agreement": "They agree on its sign, and span 0.52 eV (11% of ωB97M-V's).", "of_which_eV": {"zero-point": -0.09, "spin–orbit": -0.07}}, {"dissociative ionisation": "e⁻ + WF5Cl → WF4Cl⁺ + F + 2 e⁻", "eV": {"ωB97M-V": 13.53, "PBE0-D3(BJ)": 13.4, "r²SCAN-D4": 13.57, "B2GP-PLYP-D3(BJ)": 13.47, "CCSD(T)": 13.53}, "agreement": "They agree on its sign, and span 0.17 eV (1% of ωB97M-V's).", "of_which_eV": {"zero-point": -0.05, "spin–orbit": -0.02}, "dissociation_energy_of_WF5Cl⁺_into_these_in_ωB97M-V_eV": 1.92}, {"dissociative ionisation": "e⁻ + WF5Cl → WF4Cl + F⁺ + 2 e⁻", "eV": {"ωB97M-V": 21.96, "PBE0-D3(BJ)": 22.02, "r²SCAN-D4": 22.57, "B2GP-PLYP-D3(BJ)": 22.07, "CCSD(T)": 21.95}, "agreement": "They agree on its sign, and span 0.62 eV (3% of ωB97M-V's).", "of_which_eV": {"zero-point": -0.09, "spin–orbit": -0.06}, "dissociation_energy_of_WF5Cl⁺_into_these_in_ωB97M-V_eV": 10.35}, {"dissociative attachment": "e⁻ + WF5Cl → WF4Cl⁻ + F", "eV": {"ωB97M-V": 1.85, "PBE0-D3(BJ)": 2.1, "r²SCAN-D4": 2.79, "B2GP-PLYP-D3(BJ)": 2.17, "CCSD(T)": 1.96}, "agreement": "They agree on its sign, and span 0.94 eV (51% of ωB97M-V's).", "of_which_eV": {"zero-point": -0.13, "spin–orbit": -0.05}, "dissociation_energy_of_WF5Cl⁻_into_these_in_ωB97M-V_eV": 5.42}, {"dissociative attachment": "e⁻ + WF5Cl → WF4Cl + F⁻", "eV": {"ωB97M-V": 1.19, "PBE0-D3(BJ)": 1.37, "r²SCAN-D4": 1.76, "B2GP-PLYP-D3(BJ)": 1.35, "CCSD(T)": 1.28}, "agreement": "They agree on its sign, and span 0.57 eV (48% of ωB97M-V's).", "of_which_eV": {"zero-point": -0.09, "spin–orbit": -0.06}, "dissociation_energy_of_WF5Cl⁻_into_these_in_ωB97M-V_eV": 4.76}, {"ion pair": "e⁻ + WF5Cl → WF4Cl⁺ + F⁻ + e⁻", "eV": {"ωB97M-V": 10.19, "PBE0-D3(BJ)": 10.18, "r²SCAN-D4": 10.28, "B2GP-PLYP-D3(BJ)": 10.12, "CCSD(T)": 10.19}, "agreement": "They agree on its sign, and span 0.16 eV (2% of ωB97M-V's).", "of_which_eV": {"zero-point": -0.05, "spin–orbit": -0.02}}]}, {"parts": [{"species": "WF5", "name": "tungsten pentafluoride", "spins": {"WF5": "doublet", "WF5⁺": "singlet", "WF5⁻": "triplet"}, "in_ωB97M-V_eV": {"adiabatic ionisation energy": 9.18, "adiabatic electron affinity": 2.35}}, {"species": "Cl", "name": "chlorine atom", "spins": {"Cl": "doublet", "Cl⁺": "triplet", "Cl⁻": "singlet"}, "in_ωB97M-V_eV": {"adiabatic ionisation energy": 12.99, "adiabatic electron affinity": 3.59}}], "thresholds": [{"bond dissociation energy at 0 K": "WF5Cl → WF5 + Cl", "eV": {"ωB97M-V": 3.11, "PBE0-D3(BJ)": 3.28, "r²SCAN-D4": 3.67, "B2GP-PLYP-D3(BJ)": 3.32, "CCSD(T)": 3.21}, "agreement": "They agree on its sign, and span 0.56 eV (18% of ωB97M-V's).", "of_which_eV": {"zero-point": -0.08, "spin–orbit": -0.15}}, {"dissociative ionisation": "e⁻ + WF5Cl → WF5⁺ + Cl + 2 e⁻", "eV": {"ωB97M-V": 12.29, "PBE0-D3(BJ)": 12.29, "r²SCAN-D4": 12.37, "B2GP-PLYP-D3(BJ)": 12.32, "CCSD(T)": 12.32}, "agreement": "They agree on its sign, and span 0.08 eV (1% of ωB97M-V's).", "of_which_eV": {"zero-point": -0.02, "spin–orbit": -0.08}, "dissociation_energy_of_WF5Cl⁺_into_these_in_ωB97M-V_eV": 0.68}, {"dissociative ionisation": "e⁻ + WF5Cl → WF5 + Cl⁺ + 2 e⁻", "eV": {"ωB97M-V": 16.09, "PBE0-D3(BJ)": 16.26, "r²SCAN-D4": 16.69, "B2GP-PLYP-D3(BJ)": 16.21, "CCSD(T)": 16.11}, "agreement": "They agree on its sign, and span 0.60 eV (4% of ωB97M-V's).", "of_which_eV": {"zero-point": -0.08, "spin–orbit": -0.13}, "dissociation_energy_of_WF5Cl⁺_into_these_in_ωB97M-V_eV": 4.49}, {"dissociative attachment": "e⁻ + WF5Cl → WF5⁻ + Cl", "eV": {"ωB97M-V": 0.76, "PBE0-D3(BJ)": 1.04, "r²SCAN-D4": 1.54, "B2GP-PLYP-D3(BJ)": 1.05, "CCSD(T)": 0.82}, "agreement": "They agree on its sign, and span 0.78 eV (103% of ωB97M-V's).", "of_which_eV": {"zero-point": -0.11, "spin–orbit": -0.1}, "dissociation_energy_of_WF5Cl⁻_into_these_in_ωB97M-V_eV": 4.33}, {"dissociative attachment": "e⁻ + WF5Cl → WF5 + Cl⁻", "eV": {"ωB97M-V": -0.48, "PBE0-D3(BJ)": -0.24, "r²SCAN-D4": 0.1, "B2GP-PLYP-D3(BJ)": -0.19, "CCSD(T)": -0.32}, "agreement": "They disagree on its sign, and span 0.58 eV (121% of ωB97M-V's).", "of_which_eV": {"zero-point": -0.08, "spin–orbit": -0.11}, "dissociation_energy_of_WF5Cl⁻_into_these_in_ωB97M-V_eV": 3.09}, {"ion pair": "e⁻ + WF5Cl → WF5⁺ + Cl⁻ + e⁻", "eV": {"ωB97M-V": 8.7, "PBE0-D3(BJ)": 8.77, "r²SCAN-D4": 8.8, "B2GP-PLYP-D3(BJ)": 8.81, "CCSD(T)": 8.79}, "agreement": "They agree on its sign, and span 0.11 eV (1% of ωB97M-V's).", "of_which_eV": {"zero-point": -0.02, "spin–orbit": -0.04}}]}], "notes": ["In ωB97M-V the lowest dissociative ionisation here is e⁻ + WF5Cl → WF5⁺ + Cl + 2 e⁻, at 12.29 eV. It's the lowest in the other methods too.", "In ωB97M-V the lowest dissociative attachment here is e⁻ + WF5Cl → WF5 + Cl⁻, at -0.48 eV. It's the lowest in the other methods too."]}, "structures": [{"species": "WF5Cl", "spin": "singlet", "in_ωB97X-D3(BJ)": {"parts": [{"part": "W", "count": 1, "Hirshfeld_charge_e": 0.91}, {"part": "F", "count": 5, "distances_Å": {"W–F": 1.836}, "Hirshfeld_charge_e": -0.16}, {"part": "Cl", "count": 1, "distances_Å": {"W–Cl": 2.257}, "Hirshfeld_charge_e": -0.09}], "angles_degrees": {"Cl–W–F": [91, 180], "F–W–F": [89, 90, 177, 178]}, "zero_point_energy_eV": 0.371, "harmonic_wavenumbers_cm⁻¹": "123 125 142 227 228 256 301 302 312 415 678 681 715 716 764", "atoms_Å": "W 0.000 0.000 0.000; F -1.233 -1.309 -0.370; F 1.235 -0.868 -1.045; F 1.256 1.267 0.433; F -1.207 0.821 1.113; F 0.574 -1.003 1.436; Cl -0.703 1.226 -1.761"}}, {"species": "WF5Cl⁺", "spin": "doublet", "⟨S²⟩_in_ωB97M-V": 0.75, "starts_relaxed": {"by the learned potential": 18, "by DFT": 6}, "in_ωB97X-D3(BJ)": {"parts": [{"part": "W", "count": 1, "Hirshfeld_charge_e": 1.09, "Hirshfeld_spin": 0.01}, {"part": "F", "count": 4, "distances_Å": {"W–F": 1.808}, "Hirshfeld_charge_e": -0.1, "Hirshfeld_spin": 0.0}, {"part": "F", "count": 1, "distances_Å": {"W–F": 1.776}, "Hirshfeld_charge_e": -0.04, "Hirshfeld_spin": 0.0}, {"part": "Cl", "count": 1, "distances_Å": {"W–Cl": 2.645}, "Hirshfeld_charge_e": 0.34, "Hirshfeld_spin": 0.97}], "angles_degrees": {"Cl–W–F": [77, 84, 180], "F–W–F": [89, 96, 103, 154, 167]}, "zero_point_energy_eV": 0.372, "harmonic_wavenumbers_cm⁻¹": "114 118 125 198 204 243 247 249 263 340 731 769 778 800 827", "atoms_Å": "W 0.000 0.000 0.000; F -1.298 -1.070 -0.662; F 1.096 -0.597 -1.308; F 1.201 1.306 0.349; F -1.290 1.066 0.683; F 0.431 -1.035 1.377; Cl -0.638 1.543 -2.051"}}, {"species": "WF5Cl⁻", "spin": "doublet", "⟨S²⟩_in_ωB97M-V": 0.75, "starts_relaxed": {"by the learned potential": 18, "by DFT": 6}, "in_ωB97X-D3(BJ)": {"parts": [{"part": "W", "count": 1, "Hirshfeld_charge_e": 0.64, "Hirshfeld_spin": 0.77}, {"part": "F", "count": 2, "distances_Å": {"W–F": 1.874}, "Hirshfeld_charge_e": -0.24, "Hirshfeld_spin": 0.01}, {"part": "F", "count": 2, "distances_Å": {"W–F": 1.904}, "Hirshfeld_charge_e": -0.28, "Hirshfeld_spin": 0.05}, {"part": "F", "count": 1, "distances_Å": {"W–F": 1.915}, "Hirshfeld_charge_e": -0.28, "Hirshfeld_spin": 0.05}, {"part": "Cl", "count": 1, "distances_Å": {"W–Cl": 2.365}, "Hirshfeld_charge_e": -0.32, "Hirshfeld_spin": 0.05}], "angles_degrees": {"Cl–W–F": [90, 91, 180], "F–W–F": [87, 89, 90, 93, 178, 179]}, "zero_point_energy_eV": 0.298, "harmonic_wavenumbers_cm⁻¹": "56i 113 133 179 181 214 234 254 257 336 380 590 609 638 687", "atoms_Å": "W 0.000 0.000 0.000; F -0.389 -1.135 -1.440; F -1.839 0.196 0.454; F 0.388 1.161 1.419; F 1.832 -0.144 -0.496; F -0.166 1.509 -1.167; Cl 0.204 -1.863 1.442"}}], "notes_on_the_results": {"doubts": ["CCSD(T) is unsure, since its triples move it by 0.72 eV for e⁻ + WF5Cl → WF4Cl⁻ + F (and over 0.6 eV for 1 more threshold)."]}, "run_times": ["ωB97X-D3(BJ) relaxations of a neutral species, with its vibrations, and its single points in four functionals and with spin–orbit coupling, and its ions at that structure, its Hartree–Fock orbitals and its dipole in small fields, in PySCF, 3 runs (6 to 7 atoms): 683 to 1,056 s each on 8 vCPUs (AMD EPYC, Intel Xeon).", "CCSD(T) in a quadruple-zeta basis, in PySCF, 18 runs (6 to 7 atoms): 224 to 3,816 s each on 32 vCPUs (AMD EPYC, Intel Xeon).", "search over the ions' shapes, conformers and spins, with the learned potential OrbMol-v2, 3 runs (6 to 7 atoms): 21 to 42 s each on 4 vCPUs (AMD EPYC).", "ωB97X-D3(BJ) relaxations of a cation, with its vibrations, and its single points in four functionals and with spin–orbit coupling, in PySCF, 3 runs (6 to 7 atoms): 441 to 1,425 s each on 8 vCPUs (AMD EPYC).", "ωB97X-D3(BJ) relaxations of an anion, with its vibrations, and its single points in four functionals and with spin–orbit coupling, in PySCF, 3 runs (6 to 7 atoms): 1,348 to 1,978 s each on 8 vCPUs (AMD EPYC).", "ωB97X-D3(BJ) relaxations of a neutral species, with its vibrations, and its single points in four functionals and with spin–orbit coupling, and its ions at that structure, its Hartree–Fock orbitals and its dipole in small fields, in PySCF, 2 runs (1 atoms): 14 to 20 s each on 4 vCPUs (AMD EPYC).", "CCSD(T) in a quadruple-zeta basis, in PySCF, 6 runs (1 atoms): 6 to 10 s each on 4 vCPUs (AMD EPYC).", "ωB97X-D3(BJ) relaxations of a cation, with its vibrations, and its single points in four functionals and with spin–orbit coupling, in PySCF, 2 runs (1 atoms): 10 to 14 s each on 4 vCPUs (AMD EPYC).", "ωB97X-D3(BJ) relaxations of an anion, with its vibrations, and its single points in four functionals and with spin–orbit coupling, in PySCF, 2 runs (1 atoms): 13 s each on 4 vCPUs (AMD EPYC)."]}